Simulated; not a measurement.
{"formula": "K3CaMg2F9", "space_group": "P-3m1", "property": "electric field gradients and quadrupole couplings", "method": {"name": "r²SCAN", "program": "dft", "known_error": "In our tests on 74 crystals, 83 quadrupole couplings of various elements lay typically 10% from the measured ones, and within 25% four times in five, though small ones can be far off."}, "notes": ["The gradients are for atoms at rest. Vzz is the tensor's principal value of largest size. A coupling is the size of eQVzz/h, for the isotope's tabulated quadrupole moment Q (Stone, IAEA, INDC(NDS)-0833, 2021). A site's number counts its element's sites in the structure's order.", "The remaining notes are on the crystal's structure and ground state.", "The gap of a halide in r²SCAN is typically 25 to 35% too narrow, by our tests."], "values": {"sites": {"K1": {"Vzz_1e21_V_per_m2": 0.31, "asymmetry": 0.0, "isotope": "39K", "quadrupole_coupling_size_MHz": 0.449, "highest_NQR_line_MHz": 0.224}, "K2": {"Vzz_1e21_V_per_m2": 0.027, "asymmetry": 0.0, "isotope": "39K", "quadrupole_coupling_size_MHz": 0.04, "highest_NQR_line_MHz": 0.02}, "Ca": {"Vzz_1e21_V_per_m2": -1.02, "asymmetry": 0.0, "isotope": "43Ca", "quadrupole_coupling_size_MHz": 1.01, "highest_NQR_line_MHz": 0.216}, "Mg": {"Vzz_1e21_V_per_m2": 0.1, "asymmetry": 0.0, "Vzz_axis": "along c", "isotope": "25Mg", "quadrupole_coupling_size_MHz": 0.479, "highest_NQR_line_MHz": 0.144}, "F1": {"Vzz_1e21_V_per_m2": 4.44, "asymmetry": 0.02}, "F2": {"Vzz_1e21_V_per_m2": 2.1, "asymmetry": 0.08}}}, "structure": {"cell": {"a": 5.808, "c": 7.172}, "sites": [["K", "1a", 0, 0, 0], ["K", "2d", "1/3", "2/3", 0.326], ["Ca", "1b", 0, 0, 0.5], ["Mg", "2d", "1/3", "2/3", 0.8453], ["F", "3e", 0.5, 0, 0], ["F", "6i", 0.1753, 0.8247, 0.6832]], "relaxed_in": "r²SCAN", "starting_structure": "a calculated one from the Alexandria database"}, "ground_state": {"method": "r²SCAN", "program": "dft", "energy_above_hull_meV_per_atom": 14, "magnetic_order": "none"}, "run_times": {"this_property": ["r²SCAN single point with electric field gradients (15 atoms, 243 k-points): 13 s on 4 vCPUs (Intel Xeon)."]}}